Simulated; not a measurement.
{"title": "Later ligand exchange, on α-cristobalite SiO₂(101) with 4.9 single silanols per nm²: first Ta(NMe₂)₅ binds at O–H and loses NMe₂ as HNMe₂; and in this step the grafted group loses NMe₂ as HNMe₂ to another O–H", "sort": "later ligand exchange", "process": "Steps of this sort occur in a precursor's half-cycle of atomic layer deposition. These molecules and this surface are one of many combinations that were calculated for comparison, and need not be a working process.", "equation": "O–H* + O–Ta(NMe₂)₄* → (O)₂Ta(NMe₂)₃* + HNMe₂", "notation": "A star marks what is bound to the surface. The atoms before a grafted atom count the surface's hydrogens that its ligands have taken, and it may be bonded to more. NMe₂ is dimethylamido.", "surface": "α-cristobalite SiO₂(101) with 4.9 single silanols per nm², carrying the product of O–H* + Ta(NMe₂)₅ → O–Ta(NMe₂)₄* + HNMe₂. Its Ta atom is bonded to one O of the face's own", "molecules": ["Ta(NMe₂)₅, pentakis(dimethylamido)tantalum (PDMAT)", "HNMe₂, dimethylamine"], "series": [{"series": "on several surfaces: first Ta(NMe₂)₅ binds at X–H and loses NMe₂ as HNMe₂; and in this step the grafted group loses NMe₂ as HNMe₂ to another X–H", "what_changes": "the surface", "here": "α-cristobalite SiO₂(101) with 4.9 single silanols per nm²"}, {"series": "on α-cristobalite SiO₂(101) with 4.9 single silanols per nm²: Ta(NMe₂)₅ loses one NMe₂ after another, the first as it arrives from the gas", "what_changes": "the number of ligands already lost", "here": 1}], "method": {"slab": "The slab was cut from the bulk crystal, with two sheets of tetrahedra. Its lowest layers are held at the bulk's places, and their cut bonds are capped with H. Its top was annealed with the learned potential PET-MAD-S 1.6, and r²SCAN+rVV10 then chose among several forms. The cell has r²SCAN+rVV10's own lattice constants. For this record DFT relaxed all but the 40 held atoms of the slab's 148 (TaSi₃₂C₈H₃₉N₄O₆₄), in a periodic cell of 12.86 by 12.86 Å at 99° (1.63 nm²) that is 27.5 Å high. Any DFT that went into making the slab beforehand, as for its lattice constants, was done in our DFT code, another plane-wave PAW code.", "dft": "Plane-wave PAW DFT in VASP 6.6.1, with a cutoff of 500 eV, the Γ point alone, Gaussian smearing of 0.01 eV and a dipole correction. Each gas is one molecule in a box, at the same cutoff. The PAW datasets are VASP's C_GW_new, H_GW, N_GW_new, O_GW_new, Si and Ta_sv_GW, whose projectors are applied in real space on slabs. Structures were converged on r²SCAN+rVV10's own forces, to 0.03 eV/Å unless a doubt says otherwise, by our optimiser, in which a learned potential only chooses the next point. Each energy is then a single point from a fresh start, with its total moment held at a whole number. Where a closed shell on a slab had orbitals that polarise easily, or a narrow gap, a start with opposed moments was tried too, and a triplet if that won, if the gap was narrow or, in r²SCAN+rVV10, if one atom had filled and empty levels close together. A molecule with a small gap was tried at other total moments. Other methods began from r²SCAN+rVV10's moments, and on a slab kept an open shell's total. The lowest state is given, and that search can miss a lower one. The values in HSE06-D3(BJ), rev-vdW-DF2 and RPBE are such single points on r²SCAN+rVV10's structures, and not those methods' own minima or saddles. RPBE has no dispersion term, so can put a state that dispersion binds, as it does a large adsorbed molecule, far too high. Short launches in RPBE start each run, seed its spins, and print the charges of r²SCAN+rVV10's orbitals, which they then hold still. Their energies and forces, of which VASP can warn, aren't used.", "search": "Paths were searched with the potential PET-MAD (PET-MAD-S 1.6, learned from r²SCAN without spin), with D3(BJ) added. From 15 choices of reacting atoms it relaxed 224 poses with the bonds half made, tried to climb from 32 of them to saddles, and drove the bonds from 20 other starts, and found 33 paths, repeats included. The choices were of these sorts: at an OH bonded to one Si, with that group's own hydrogen; at an OH bonded to one Si, with the proton of a neighbour, an OH bonded to one Si. A second learned potential made 184 further searches for saddles. The path that is given began as the second potential's proposal. 5 of the lowest paths were then tried in DFT. The record gives one that runs downhill from the gas if there is one, and otherwise the lowest, preferring those without side reactions. Each saddle has a negative curvature in DFT, and was followed down on both sides. A lower path, or another reaction altogether, may exist.", "clusters": "A value “on a cluster” is the slab's in HSE06-D3(BJ), plus the named method's less HSE06-D3(BJ)'s on C2H17N4O2SiTa, which is cut from each structure around the reacting atoms, with H on its 10 cut bonds. A gas is its own cluster. Those runs are PySCF's, all-electron and scalar-relativistic (X2C), with density fitting and no counterpoise correction. The functionals are in x2c-TZVPPall with added diffuse functions, and the VV10 and rVV10 terms are evaluated on densities that were converged without them. Whatever the cluster leaves out, such as most of a molecule's binding by dispersion, stays the hybrid's. As a test of the cut, the change from r²SCAN+rVV10 to HSE06-D3(BJ) in the barrier differs by 0.00 eV between cluster and slab, or 1% of that value. In six other cases, ωB97M-V's values on a cluster lay a mean 0.07 eV (6%) from its values on the whole slab in our DFT code, mostly binding more, and 0.19 eV (25%) for one adsorption.", "zero_point_terms": "They are harmonic, from the vibrations of 17 atoms at and around the reacting bonds, with all the others held. Each is for r²SCAN+rVV10's own states, and needn't suit a method whose value is between others. DFT's are from central differences of 0.03 Å, which soften the turning of an X–H, so that a free H₂'s or HF's reads up to about 200i cm⁻¹. "}, "known_errors": ["This sort of step missed our check against measurements. Against 4 measured apparent activation energies, of silanes with silica's OH and of water with Al–CH₃, with zero-point terms added, r²SCAN+rVV10 was off by 0.27 eV on average (31% of their mean size), and too low in 2. On the same structures the error was 0.26 eV (30%) in HSE06-D3(BJ), 0.28 eV (33%) in rev-vdW-DF2, 0.48 eV (56%) in RPBE. Of 5 differences over 0.3 eV between those cases, r²SCAN+rVV10 had the right sign in 3, and was off by 0.45 eV (55%) on average. One reference was measured in supercritical CO₂, and one is our slope through two measured rates. No barrier of a metal precursor, or on a nitride, was checked. As a rough test of energies, one molecule's ligand exchanges in r²SCAN+rVV10 released this share of a whole cycle's measured heat, which includes the film's condensation: 72% for Al₂O₃. These checks, and any counts of repeated searches, are from calculations in our DFT code, another code. On our DFT code's structures for 81 cases, VASP's barriers and energies differed from that code's by a mean 0.016 eV in r²SCAN+rVV10 (1.4% of their mean size), by 0.009 eV or less in HSE06-D3(BJ) and RPBE (under 1%), and by 0.031 eV in rev-vdW-DF2 (3%). In the 38 quickest of 64 cases that were repeated whole, r²SCAN+rVV10's values differed by a median 0.013 eV (1%). But three of those searches ended with another path or site, and had values up to fourfold, or 1.5 eV, apart.", "In 97 random steps of this kind, searched with one potential, a second search with twice the tries found a path more than 0.1 eV lower, or one with no barrier, in 16, where barriers averaged 0.9 eV. Three slower ones hadn't ended, and neither search can find a mechanism that wasn't among its routes.", "In our DFT code, a finer k-mesh moved barriers and reaction energies by under 0.01 eV on average (under 1%), and by 0.17 eV at most.", "Energies are electronic ones, extrapolated to no smearing, with no zero-point, thermal or entropy terms and no spin–orbit coupling. They hold for this slab and coverage, and the slab's size wasn't varied for this case."], "reacting_bonds": {"site_and_mechanism": "at an OH bonded to one Si, with that group's own hydrogen", "bonds_to_form": ["H102–N132", "Ta112–O98"], "bonds_to_break": ["O98–H102"], "bonds_free_to_break_or_stay": ["Ta112–N132"]}, "outcome": "Two saddles were found on the path. The path's largest rise is from the path's end to the products apart.", "values": [{"quantity": "barrier", "definition": "The energy of saddle 2 less that of intermediate 1. It's the path's largest rise from a minimum to a later saddle. In HSE06-D3(BJ), RPBE and ωB97M-V on a cluster, another of the path's saddles or minima gives a larger value, which is the one given.", "eV": {"r²SCAN+rVV10": 0.31, "HSE06-D3(BJ)": 0.37, "rev-vdW-DF2": 0.31, "RPBE": 0.63, "ωB97M-V on a cluster": 0.34}, "agreement": "The slab's 3 methods with dispersion span 0.06 eV, or 19% of r²SCAN+rVV10's value.", "zero_point_term_to_add_eV": {"r²SCAN+rVV10": 0.0}}, {"quantity": "reverse barrier", "definition": "The energy of saddle 1 less that of the path's end. It's the largest such rise on the way back from the path's end. In RPBE, another of the path's saddles or minima gives a larger value, which is the one given.", "eV": {"r²SCAN+rVV10": 1.05, "HSE06-D3(BJ)": 1.16, "rev-vdW-DF2": 0.99, "RPBE": 1.26, "ωB97M-V on a cluster": 1.26}, "agreement": "The slab's 3 methods with dispersion span 0.17 eV, or 16% of r²SCAN+rVV10's value.", "zero_point_term_to_add_eV": {"r²SCAN+rVV10": -0.09}}, {"quantity": "largest rise", "definition": "Each method's own largest rise from one state to a later one, between the reactants and the products, among the states that it calculated. In r²SCAN+rVV10 it's from the path's end to the products apart.", "eV": {"r²SCAN+rVV10": 0.55, "HSE06-D3(BJ)": 0.53, "rev-vdW-DF2": 0.49, "RPBE": 0.63, "ωB97M-V on a cluster": 0.52}, "agreement": "The slab's 3 methods with dispersion span 0.06 eV, or 11% of r²SCAN+rVV10's value.", "zero_point_term_to_add_eV": {"r²SCAN+rVV10": -0.04}}, {"quantity": "reaction energy", "definition": "The energy of the products apart less that of the surface before the step. It's negative where the step releases energy. The surface after was relaxed from this path's end, and may not be in its lowest form.", "eV": {"r²SCAN+rVV10": -0.23, "HSE06-D3(BJ)": -0.27, "rev-vdW-DF2": -0.22, "RPBE": -0.97, "ωB97M-V on a cluster": -0.4}, "agreement": "The slab's 3 methods with dispersion agree on the sign, and span 0.05 eV, or 22% of r²SCAN+rVV10's value. RPBE, without dispersion, has the same sign as r²SCAN+rVV10.", "zero_point_term_to_add_eV": {"r²SCAN+rVV10": 0.0}}, {"quantity": "reaction energy to the lowest product found", "definition": "The same equation's energy, to the lowest product of a separate search over sites and conformers, which a learned potential proposed and DFT relaxed. No path to that product was calculated. This case's series take this value. Its route or site, before it relaxed: at an OH bonded to one Si, with that group's own hydrogen. In it O97 is bonded to Si73 and Ta112; Ta112 is bonded to O97, N141, O105, N114 and N132.", "eV": {"r²SCAN+rVV10": -0.31, "HSE06-D3(BJ)": -0.35, "rev-vdW-DF2": -0.29, "RPBE": -0.99}, "agreement": "The slab's 3 methods with dispersion agree on the sign, and span 0.06 eV, or 19% of r²SCAN+rVV10's value. RPBE, without dispersion, has the same sign as r²SCAN+rVV10."}, {"quantity": "reaction energy before anything leaves", "definition": "The energy of the path's end less that of the surface before the step.", "eV": {"r²SCAN+rVV10": -0.78, "HSE06-D3(BJ)": -0.79, "rev-vdW-DF2": -0.71, "RPBE": -0.64, "ωB97M-V on a cluster": -0.92}, "agreement": "The slab's 3 methods with dispersion agree on the sign, and span 0.08 eV, or 10% of r²SCAN+rVV10's value. RPBE, without dispersion, has the same sign as r²SCAN+rVV10.", "zero_point_term_to_add_eV": {"r²SCAN+rVV10": 0.04}}, {"quantity": "desorption energy of what leaves", "definition": "The energy of the products apart less that of the path's end. It includes the surface's relaxation afterwards, and no barrier to it was searched for.", "eV": {"r²SCAN+rVV10": 0.55, "HSE06-D3(BJ)": 0.53, "rev-vdW-DF2": 0.49, "RPBE": -0.33, "ωB97M-V on a cluster": 0.52}, "agreement": "The slab's 3 methods with dispersion agree on the sign, and span 0.06 eV, or 11% of r²SCAN+rVV10's value. RPBE, without dispersion, has the opposite sign to r²SCAN+rVV10.", "zero_point_term_to_add_eV": {"r²SCAN+rVV10": -0.04}}], "rate_constants": {"about": "log₁₀ of rates in s⁻¹ over one saddle at one site, by harmonic transition-state theory. Each takes its method's energies, and r²SCAN+rVV10's quantum vibrations of the atoms that the zero-point terms cover, with those under 50 cm⁻¹ raised to that. The spread is that of the methods with dispersion. It isn't the whole error, since tunnelling, other paths, anharmonic motion and the other atoms' entropy are left out. None is given where a barrier is too low for the theory, or from a molecule that the method binds by under 3kT. They haven't been checked against measurements, and aren't rates of growth or etching.", "tables": [{"of": "Backwards from the path's end over saddle 1. The molecule can desorb instead, so this doesn't rank gases by how readily they react. In RPBE another saddle or minimum gives a larger rise, so there the step is probably slower.", "rates": [{"celsius": 100, "log10_per_second": {"r²SCAN+rVV10": -1.8, "HSE06-D3(BJ)": -3.2, "rev-vdW-DF2": -0.9, "RPBE": null, "ωB97M-V on a cluster": -4.6}, "spread_in_decades": 3.7}, {"celsius": 200, "log10_per_second": {"r²SCAN+rVV10": 0.9, "HSE06-D3(BJ)": -0.2, "rev-vdW-DF2": 1.6, "RPBE": null, "ωB97M-V on a cluster": -1.3}, "spread_in_decades": 2.9}, {"celsius": 300, "log10_per_second": {"r²SCAN+rVV10": 2.7, "HSE06-D3(BJ)": 1.7, "rev-vdW-DF2": 3.3, "RPBE": null, "ωB97M-V on a cluster": 0.8}, "spread_in_decades": 2.5}, {"celsius": 400, "log10_per_second": {"r²SCAN+rVV10": 3.9, "HSE06-D3(BJ)": 3.1, "rev-vdW-DF2": 4.4, "RPBE": null, "ωB97M-V on a cluster": 2.4}, "spread_in_decades": 2.0}]}]}, "notes": ["HSE06-D3(BJ)'s exact exchange is on VASP's coarser grid (PRECFOCK = Fast). "], "states": {"about": "All of these are r²SCAN+rVV10's, unless a key names another method. An atom's number is its place in the cell, and a bonded neighbour is any atom within about 1.3 times the sum of the covalent radii, which at a saddle can be a mere contact. Energies count from the surface before the step, with any arriving gas far away. An imaginary wavenumber is from DFT's curvature along a direction that the optimiser's model gave, so its size is roughly a lower limit. A slab's gap and edges are those of the whole thin slab at its k-points, surface states and underside included, so they aren't the material's own. Where a molecule has no bound empty level, its LUMO is a state of its box. The dipole is the whole cell's, and is positive where its positive end is on top. Bader's charges are from VASP's smooth valence density, in basins that critic2 found, and in tests lay up to 0.23 e from those of our DFT code (about 6% of Si's, and 10% of H's). ", "in_order": [{"state": "the surface before the step", "is": "a minimum", "energy_eV": 0.0, "lengths_Å": {"H102–N132": 4.08, "Ta112–O98": 4.06, "O98–H102": 1.01, "Ta112–N132": 1.95}, "bonded_neighbours_Å": {"O98": "H102 1.01, Si74 1.62", "H102": "O98 1.01", "Ta112": "N132 1.95, N123 1.98, N141 2.03, N114 2.07, O105 2.02", "N132": "C131 1.45, C133 1.45, Ta112 1.95"}, "bader_charges_e": {"O98": -1.52, "H102": 0.67, "Ta112": 2.62, "N132": -1.26}, "gap_eV": {"r²SCAN+rVV10": 3.81, "HSE06-D3(BJ)": 4.72}, "band_edges_from_the_vacuum_eV": {"r²SCAN+rVV10": {"highest_filled": -5.08, "lowest_empty": -1.26}, "HSE06-D3(BJ)": {"highest_filled": -5.68, "lowest_empty": -0.96}}, "dipole_e_Å": 0.61}, {"state": "the path's start", "is": "a minimum", "energy_eV": 0.26, "lengths_Å": {"H102–N132": 1.76, "Ta112–O98": 4.03, "O98–H102": 1.02, "Ta112–N132": 2.11}}, {"state": "saddle 1", "is": "a saddle", "energy_eV": 0.27, "lengths_Å": {"H102–N132": 1.51, "Ta112–O98": 4.0, "O98–H102": 1.09, "Ta112–N132": 2.15}, "angles_deg": {"O98–H102–N132": 164, "Ta112–N132–H102": 110, "H102–O98–Ta112": 23, "N132–Ta112–O98": 36}, "bonded_neighbours_Å": {"O98": "H102 1.09, Si74 1.61", "H102": "O98 1.09", "Ta112": "N114 1.94, N123 2.01, N141 2.01, N132 2.15, O105 1.98", "N132": "C131 1.47, C133 1.47, Ta112 2.15"}, "bader_charges_e": {"O98": -1.53, "H102": 0.64, "Ta112": 2.62, "N132": -1.23}, "gap_eV": {"r²SCAN+rVV10": 3.75, "HSE06-D3(BJ)": 4.67}, "dipole_e_Å": 0.75}, {"state": "intermediate 1", "is": "a minimum", "energy_eV": -0.08, "lengths_Å": {"H102–N132": 1.05, "Ta112–O98": 4.14, "O98–H102": 1.82, "Ta112–N132": 2.26}, "bonded_neighbours_Å": {"O98": "Si74 1.58", "H102": "N132 1.05", "Ta112": "N114 1.92, N123 1.98, N141 2.02, N132 2.26, O105 1.94", "N132": "H102 1.05, C131 1.48, C133 1.48, Ta112 2.26"}, "bader_charges_e": {"O98": -1.55, "H102": 0.53, "Ta112": 2.61, "N132": -1.24}, "gap_eV": {"r²SCAN+rVV10": 3.82, "HSE06-D3(BJ)": 4.73}, "dipole_e_Å": 1.27}, {"state": "saddle 2", "is": "a saddle", "energy_eV": 0.23, "lengths_Å": {"H102–N132": 1.03, "Ta112–O98": 3.07, "O98–H102": 1.97, "Ta112–N132": 2.26}, "angles_deg": {"O98–H102–N132": 133, "Ta112–N132–H102": 95, "H102–O98–Ta112": 56, "N132–Ta112–O98": 60}, "bonded_neighbours_Å": {"O98": "Si74 1.59", "H102": "N132 1.03", "Ta112": "N114 1.95, N123 1.97, N141 2.02, N132 2.26, O105 1.98", "N132": "H102 1.03, C131 1.48, C133 1.48, Ta112 2.26"}, "bader_charges_e": {"O98": -1.55, "H102": 0.51, "Ta112": 2.63, "N132": -1.24}, "gap_eV": {"r²SCAN+rVV10": 3.5, "HSE06-D3(BJ)": 4.41}, "dipole_e_Å": 1.1}, {"state": "the path's end", "is": "a minimum", "energy_eV": -0.78, "lengths_Å": {"H102–N132": 1.02, "Ta112–O98": 2.0, "O98–H102": 4.86, "Ta112–N132": 4.13}, "bonded_neighbours_Å": {"O98": "Si74 1.60, Ta112 2.00", "H102": "N132 1.02", "Ta112": "O105 1.96, O98 2.00, N114 1.98, N141 2.00, N123 2.01", "N132": "H102 1.02, C133 1.46, C131 1.46"}, "bader_charges_e": {"O98": -1.47, "H102": 0.43, "Ta112": 2.72, "N132": -1.17}, "gap_eV": {"r²SCAN+rVV10": 3.11, "HSE06-D3(BJ)": 4.08}, "dipole_e_Å": 0.49}, {"state": "the surface after the step", "is": "a minimum", "lengths_Å": {"Ta112–O98": 1.99}, "bonded_neighbours_Å": {"O98": "Si74 1.61, Ta112 1.99", "Ta112": "O105 1.94, O98 1.99, N114 1.97, N123 2.01, N141 2.03"}, "bader_charges_e": {"O98": -1.47, "Ta112": 2.71}, "gap_eV": {"r²SCAN+rVV10": 3.23, "HSE06-D3(BJ)": 4.19}, "band_edges_from_the_vacuum_eV": {"r²SCAN+rVV10": {"highest_filled": -5.09, "lowest_empty": -1.86}, "HSE06-D3(BJ)": {"highest_filled": -5.7, "lowest_empty": -1.51}}, "dipole_e_Å": 0.6}, {"state": "the leaving gas", "is": "a molecule of C₂H₇N", "lengths_Å": {"H102–N132": 1.01}, "bonded_neighbours_Å": {"H102": "N132 1.01", "N132": "H102 1.01, C133 1.45, C131 1.45"}, "bader_charges_e": {"H102": 0.39, "N132": -1.14}, "homo_lumo_gap_eV": {"r²SCAN+rVV10": 5.13, "HSE06-D3(BJ)": 5.61}}]}, "structures": {"about": "Positions in Å of the reacting groups and the atoms that hold them, with the vacuum along +z. The slab is periodic in its plane, so two bonded atoms may be printed a cell apart. The minima and saddles are r²SCAN+rVV10's.", "the path's start": "Si74 1.17 10.72 12.42; O98 1.29 11.54 13.81; H102 2.11 11.80 14.37; O105 4.93 11.48 14.18; Ta112 4.58 11.06 16.10; N114 3.90 9.25 16.26; N123 6.58 11.10 16.32; C131 1.93 12.43 16.70; N132 3.02 12.43 15.74; C133 3.55 13.80 15.62; H134 1.57 11.41 16.88; H135 1.08 13.02 16.33; H136 2.23 12.86 17.67; H137 3.86 14.19 16.60; H138 4.41 13.84 14.95; H139 2.80 14.49 15.23; N141 4.42 11.44 18.08", "saddle 1": "Si74 1.18 10.75 12.44; O98 1.32 11.58 13.81; H102 2.11 11.83 14.51; O105 4.88 11.50 14.18; Ta112 4.56 10.98 16.07; N114 3.87 9.18 16.25; N123 6.57 10.98 16.25; C131 1.81 12.18 16.73; N132 2.88 12.27 15.73; C133 3.35 13.67 15.69; H134 1.51 11.14 16.89; H135 0.93 12.73 16.39; H136 2.12 12.60 17.70; H137 3.82 13.96 16.65; H138 4.08 13.82 14.89; H139 2.52 14.36 15.51; N141 4.46 11.40 18.03", "saddle 2": "Si74 1.21 10.85 12.49; O98 1.48 11.70 13.81; H102 2.63 13.02 14.69; O105 4.58 11.59 14.15; Ta112 3.70 10.96 15.80; N114 2.60 9.35 15.70; N123 5.51 10.39 16.35; C131 1.82 13.44 16.50; N132 2.98 13.11 15.66; C133 3.98 14.20 15.70; H134 1.04 12.69 16.35; H135 1.42 14.41 16.22; H136 2.11 13.44 17.55; H137 4.27 14.38 16.73; H138 4.86 13.92 15.12; H139 3.55 15.11 15.28; N141 3.30 11.22 17.76", "the path's end": "Si74 1.29 10.67 12.38; O98 1.71 11.30 13.79; H102 4.45 15.30 14.19; O105 4.53 11.66 14.17; Ta112 2.99 11.32 15.33; N114 2.35 9.52 15.86; N123 4.37 11.29 16.79; C131 3.91 16.51 15.73; N132 4.34 15.22 15.19; C133 5.60 14.81 15.78; H134 2.97 16.82 15.27; H135 4.65 17.31 15.57; H136 3.75 16.41 16.81; H137 5.46 14.63 16.85; H138 5.94 13.88 15.33; H139 6.40 15.56 15.67; N141 1.84 12.72 16.19"}, "run_times": ["search for the lowest product with the learned potential PET-MAD and D3(BJ), 2 runs (148 to 158 atoms): 1,056 to 1,082 s each on 16 vCPUs (AMD EPYC).", "first guesses at the step's saddles with the learned potential PET-MAD and D3(BJ), 2 runs (148 to 158 atoms): 570 to 1,641 s each on 16 vCPUs (AMD EPYC, Intel Xeon).", "relaxations with a learned potential, and not DFT, 2 runs (138 to 148 atoms): 21 to 40 s each on one shared H100.", "checks of the proposed structures with the learned potential PET-MAD and D3(BJ), 3 runs (148 to 158 atoms): 87 to 351 s each on 8 vCPUs (AMD EPYC).", "search for the step's paths with the learned potential PET-MAD and D3(BJ) (148 atoms): 6,751 s on 16 vCPUs (Intel Xeon).", "searches for saddles and their ends with a learned potential, and not DFT, 3 runs (148 atoms): 22 to 539 s each on one shared H100.", "single points of a molecule or a capped cluster in HSE06-D3(BJ), ωB97M-V, r²SCAN+rVV10, in a triple-zeta basis, in PySCF, 5 runs (27 atoms): 197 to 221 s each on 16 vCPUs (AMD EPYC, Intel Xeon).", "single points of a molecule or a capped cluster in HSE06-D3(BJ), ωB97M-V, r²SCAN+rVV10, in a triple-zeta basis, in PySCF, 2 runs (10 to 17 atoms): 36 to 164 s each on 8 vCPUs (AMD EPYC)."]}